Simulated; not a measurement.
{"formula": "SnSb2Te3", "space_group": "P-3m1", "property": "Mössbauer parameters", "of": {"nucleus": "119Sn"}, "method": {"name": "r²SCAN+rVV10", "program": "dft", "known_error": "In our tests its isomer shifts missed 27 measured ones by 0.12 mm/s on average, and its splittings were typically a quarter off, and too large for tin(II)."}, "notes": ["The parameters are for atoms at rest. Velocities are for the γ ray of 23.87 keV. The splitting has the sign of eQVzz, for the excited level's tabulated quadrupole moment Q of −132 mb (Stone, IAEA, INDC(NDS)-0833, 2021).", "The isomer shift is against CaSnO₃ or SnO₂, from the density at the nucleus by a straight line that is fitted to the measured shifts of 27 sites. How well it ranks similar crystals hasn't been tested.", "Spin–orbit coupling is left out, which can move the gradients at and beside Sn, Sb and Te. In our tests it moved some heavy elements' by next to nothing, and Bi's in Bi₂Se₃ by over half."], "values": {"sites": {"Sn": {"isomer_shift_mm_per_s": 2.92, "quadrupole_splitting_mm_per_s": -0.04, "Vzz_1e21_V_per_m2": 0.47, "asymmetry": 0, "Vzz_axis": "along c"}}}, "structure": {"cell": {"a": 4.248, "c": 24.48}, "sites": [["Sn", "2d", "1/3", "2/3", 0.2062], ["Sb", "2c", 0, 0, 0.3691], ["Sb", "2d", "1/3", "2/3", 0.9683], ["Te", "2c", 0, 0, 0.1368], ["Te", "2d", "1/3", "2/3", 0.4402], ["Te", "2d", "1/3", "2/3", 0.711]], "relaxed_in": "r²SCAN+rVV10", "starting_structure": "a calculated one, made by putting other elements into a structure from the Materials Project or the Crystallography Open Database and relaxing it with the learned potential PET-OMat"}, "ground_state": {"method": "r²SCAN+rVV10", "program": "dft", "energy_above_hull_meV_per_atom": 23, "magnetic_order": "none"}, "notes_on_the_results": {"notes": ["By Löwdin's projections, Sn's valence shell holds 1.72 s and 2.13 p electrons, of which the p orbital along the axis of Vzz holds 0.72 electrons, and the two across it 0.71 each on average. These counts move charge from anions to cations, so they compare only between sites with like neighbours, and to about 0.03 electron. In our tests an imbalance of under 0.2 electron followed the gradient poorly. In a few test crystals an s electron was worth about +3.6 mm/s of shift, and a p electron −0.4."]}, "run_times": {"this_property": ["r²SCAN+rVV10 single point with electric field gradients, 2 runs (12 atoms): 12 s (288 k-points) and 19 s (576 k-points) on 16 vCPUs (AMD EPYC).", "r²SCAN+rVV10 single point (12 atoms, 288 k-points): 18 s on 16 vCPUs (AMD EPYC).", "Together these used 13 vCPU-minutes."]}}